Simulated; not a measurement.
{"formula": "ScPt2In", "space_group": "Cmcm", "property": "optical response and colour of a metal", "method": {"name": "r²SCAN", "program": "dft", "known_error": "In our tests on 21 metals, its reflectance near 633 nm missed the measured one by 4 percentage points in the median, but by 19 to 28 in copper, TiN and AuAl₂, and in an earlier test by 38 in VN."}, "notes": ["The spectrum is that of independent particles, without local fields or spin–orbit coupling. The free electrons' damping isn't calculated, but taken as 0.1 eV. The transitions between bands are smeared by 0.1 eV, and their lifetimes, which would smooth peaks and dips, are left out.", "A reflectance is a flat surface's at normal incidence, and the colour is that of its mirror reflection in daylight. They and ε are means over polarisations. The film is free-standing and has that mean ε, and the sunlight is AM1.5G. The sphere is far smaller than the wavelength, and a value for a range is a mean over photon energy.", "The lowest plasmon is taken as the first energy at which ε₁ rises through zero with an ε₂ under 2, or under 5 if that zero is sharp. The strongest peak of energy loss can lie far higher. Over 8 eV ε₁ often grazes zero, so the plasmon can be many eV wide, and another zero could have counted. Its energy hasn't been tested against measurement."], "caution": "The crystal's structure or ground state is in some doubt; see the notes after the results.", "structure": {"cell": {"a": 3.358, "b": 12.62, "c": 7.02}, "sites": [["Sc", "4c", 0, 0.0255, 0.25], ["Pt", "8f", 0, 0.3909, 0.0455], ["In", "4c", 0, 0.7528, 0.25]], "relaxed_in": "r²SCAN", "starting_structure": "a calculated one from the Alexandria database"}, "values": {"unscreened_plasma_energy_of_free_electrons_eV": 4.92, "least_unscreened_plasma_energy_over_polarisations_eV": 4.08, "polarisation_of_plasmon_and_onset": "along c", "lowest_plasmon_eV": 11.73, "interband_onset_eV": null, "reflectance_percent": {"450 nm": 43, "550 nm": 48, "633 nm": 55, "650 nm": 57}, "permittivity_at_633_nm": {"ε1": -5.3, "ε2": 12}, "interband_ε2": {"0.5 eV": 47, "0.75 eV": 49, "1 eV": 53, "1.25 eV": 32, "1.5 eV": 21, "2 eV": 11, "3 eV": 12, "5 eV": 11}, "plasmonic_quality_−ε1/ε2_at_633_nm": 0.44, "colour_CIELAB": {"L*": 75, "a*": 3, "b*": 6, "C*": 6}, "sunlight_absorbed_by_an_opaque_piece_percent": 38, "daylight_through_a_10_nm_film_percent": 36, "width_of_hyperbolic_range_eV": 0.0, "absorption_of_a_small_sphere_in_water_um2_per_um3": {"400 to 700 nm": 20, "700 to 1350 nm": 5.0}, "mean_interband_ε2_from_800_to_2500_nm": 41}, "ground_state": {"method": "r²SCAN", "program": "dft", "energy_above_hull_meV_per_atom": 33, "magnetic_order": "none"}, "notes_on_the_results": {"notes": ["The free electrons' plasma energy is 4.92 eV (4.1 along a, 4.6 along b and 5.9 along c). The plasmon is given for light polarised along c, where the crystal conducts best. That polarisation's ε₁ first rises through zero at 2.01 eV, but with an ε₂ of 8.7 that is too damped to count as a plasmon. The lowest zero that is sharp, or has little loss, is the plasmon at 11.73 eV.", "For light polarised along c, the ε₂ of the transitions between bands is already over 1 at 0.3 eV, the lowest energy that is looked at, so no onset is given. A clear window, in which it stays under 1 just above the plasmon, is looked for only where the plasmon lies under 5 eV.", "At 633 nm, by axis, ε is −9.8 + 14i along a, −5.0 + 13i along b and −0.95 + 8.7i along c. Depending on the polarisation, it reflects 65% along a, 56% along b and 42% along c, a contrast of 23 points.", "The absorption of a small sphere of it in water has no strong, clear peak between 0.5 and 5 eV, but rises to 49 μm² per μm³ by 5 eV. The sphere's plasmon needs ε₁ near −3.5 and a small ε₂.", "From 3.14 eV to 4.44 eV, ε₁ is negative for one polarisation and positive for another, and that is the widest of several such stretches. But to count as hyperbolic it has to be larger in size than ε₂ in both, and no such range is 0.05 eV wide. Within that stretch it comes nearest at 3.64 eV, where ε is 1.2 + 11i along a, −3.1 + 11i along b and 5.6 + 12i along c.", "The remaining notes are on the crystal's structure and ground state.", "The crystal lies 33 meV per atom above another structure of this formula, one from our own calculations in space group Pmma.", "Another structure of this formula, one from the Materials Project in space group Fm-3m, lies 22 meV per atom below the crystal."]}, "run_times": {"this_property": ["r²SCAN single point with independent-particle optics (8 atoms, 400 k-points, 136 bands, k·p interpolation between the k-points): 2.8 min on 4 vCPUs (Intel Xeon)."]}}